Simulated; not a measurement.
{"step": "Rh(acac)(CO)* → Rh(CO)* + acac*", "abbreviations": {"acac": "acetylacetonate, C5H7O2"}, "face": "Rh(100)", "about": "Part of a network of reactions for the thermal atomic layer deposition of Rh on itself. The slab was cut from the crystal at rev-vdW-DF2's lattice (a = 3.811 Å), and is 7.6 Å thick, with its lowest 60% of atoms held. In rev-vdW-DF2 its surface energy is 14% above that of the lowest face that was tried, (111). In rev-vdW-DF2's tests of this slab with Cl, CO and an adatom, a finer k-mesh than the energies' moved an energy of adsorption by up to 0.01 eV (0.6%), a wider cell (where the site was the same) by 0.007 eV (0.4%), and more held layers by 0.02 eV (1.1%), where the percentages are of those energies' mean size.", "method": "Plane-wave PAW DFT in our DFT code. rev-vdW-DF2 made the structures and vibrations, from starts that learned potentials proposed, and r²SCAN+rVV10, optB88-vdW and RPBE are single points on those structures. optB88-vdW is close kin to rev-vdW-DF2, so their agreement shows little, and RPBE has no dispersion, so it binds large fragments too weakly. A star marks what is adsorbed. Each fragment is alone in its cell on a clean face, where a film that grows is crowded and rough. Energies are electronic, with no zero-point energy unless they say so. The slab is Rh125, with its lowest 75 atoms held, in a cell of 1.82 nm² by 25 Å, with a dipole correction. Its k-mesh is 2×2 shifted for structures and 3×3 shifted for energies, which are extrapolated from a Gaussian smearing of 0.2 eV. Each energy had a search for lower electronic states. rev-vdW-DF2's also tested for a magnet, and the other methods have spin only where it found one. Wavenumbers are with the slab held still, so by the reduced mass the stretch of a bond to one of its atoms is too low, by up to about half where that atom is much the lighter. Reactants and products are each at their lowest found, and apart, from runs that aren't among those timed here. Atoms count as bonded within 1.22 times the sum of their covalent radii plus 0.1 Å, and hollows of different stacking aren't told apart.", "search": "The learned potential PET-MAD began 64 scans, and refined the lowest, which it also tried at 24 other places. Another learned potential climbed from 32 copies of the lowest tops. DFT tried 2 of the lowest paths, and a lower one may exist. Moves between sites and conformers are taken to be faster than the step. One calculator jumped between all these structures, which is the likely cause of any warning on its trajectory's energy.", "known_errors": ["Against 15 barriers of small molecules on Ru, Rh, Ir and NiAl, derived from measurements (three are those of functionals that match molecular beams, one of them RPBE), the mean absolute error was 0.41 eV (46% of the mean size) in rev-vdW-DF2, 0.50 (55%) in r²SCAN+rVV10, 0.35 (39%) in optB88-vdW and 0.16 (18%) in RPBE. On average rev-vdW-DF2 put the 7 from the gas 0.56 eV (77%) too low, the 5 splittings on the surface 0.29 eV (31%) too low and the 3 recombinations 0.28 eV (22%) too high. In rev-vdW-DF2, 29 differences between them of over 0.2 eV (0.87 on average) were 58% off, and 86% had the right sign. So rev-vdW-DF2 missed our pass mark (0.2 eV and 25%, with differences under 50% off and 85% right in sign). RPBE met it. Trends between faces are barely tested. No measured case had a halogen, a precursor or a large ligand, or was on Mo or a silicide.", "In all 26 whole reactions that were checked against tabulated enthalpies (of metal halides, carbonyls and RuO₄), all four methods put the way from the gaseous precursor to the film too far uphill, by a mean 1.6 to 1.9 eV a molecule (47% to 57% of the mean size). Their spread doesn't show this error, and how it's shared among the steps is unknown.", "A random 162 steps were searched again on PET-MAD alone, about three times as hard and from another seed. In rev-vdW-DF2 its top was over 0.1 eV lower (about 14% of a typical barrier) in 24, and that much higher in 11. Only 10 of the lower ones were converged saddles that lead to the products, and those were at most 0.5 eV lower.", "As a test of the program alone, VASP made r²SCAN+rVV10 single points on the same structures for 1099 steps of smaller fragments without spin. Its barriers differed from our DFT code's by a mean 0.004 eV (0.6% of their mean size), and by at most 0.03."], "outcome": "The top is a saddle that was converged on DFT's forces, with a negative curvature along its mode. DFT relaxations from its two sides gave the structures before and after it. Those could stop at 0.05 eV/Å, so either may be a shelf and no true minimum. The Rh–O distance is already 2.59 Å in the minimum before this saddle, which is past what counts as a bond. DFT also followed that first stretch, and its top lies 0.16 eV lower in rev-vdW-DF2, though that is no converged saddle.", "top_above_the_reactants_eV": {"rev-vdW-DF2": 0.82, "r²SCAN+rVV10": 0.75, "optB88-vdW": 0.84, "RPBE": 0.91, "range": "0.16 eV, 19% of their mean size (0.09 eV without RPBE)"}, "reaction_energy_eV": {"rev-vdW-DF2": 0.37, "r²SCAN+rVV10": 0.38, "optB88-vdW": 0.4, "RPBE": 0.32, "range": "0.08 eV, 22% of their mean size (0.03 eV without RPBE)", "signs": "agree"}, "rates": {"about": "By transition-state theory, at kT/h over the highest in free energy of the top and the two sides, with no tunnelling, diffusion or count of equivalent paths. Where two fragments meet, a constant is per site, and is to be multiplied by both coverages. The adsorbate's atoms vibrate harmonically on a rigid slab, with imaginary modes and those under 50 cm⁻¹ raised to that, which understates the entropy of what is loosely bound.", "°C": [200, 300, 400], "forward": {"rev-vdW-DF2_zero_point_change_to_the_top_eV": -0.03, "rev-vdW-DF2_prefactor_over_the_top_at_300_°C_per_s": "3.8e+12", "log10_rate_constant_per_s": {"rev-vdW-DF2": [4.2, 5.7, 6.7], "r²SCAN+rVV10": [4.8, 6.2, 7.2], "optB88-vdW": [3.9, 5.5, 6.6], "RPBE": [3.2, 4.8, 6.0], "range": [1.6, 1.4, 1.2], "range_without_RPBE": [0.9, 0.7, 0.6]}}, "backward": {"rev-vdW-DF2_zero_point_change_to_the_top_eV": -0.01, "rev-vdW-DF2_prefactor_over_the_top_at_300_°C_per_s": "3.1e+12", "log10_rate_constant_per_s": {"rev-vdW-DF2": [7.8, 8.6, 9.2], "r²SCAN+rVV10": [8.6, 9.3, 9.8], "optB88-vdW": [7.9, 8.7, 9.3], "RPBE": [6.3, 7.4, 8.2], "range": [2.3, 1.9, 1.6], "range_without_RPBE": [0.8, 0.7, 0.6]}}}, "in_rev-vdW-DF2": {"apart": {"Rh(acac)(CO)*": "Rh to 4 Rh; C to 1 Rh (×3); O to 1 Rh (×2); C to 2 Rh", "Rh(CO)*": "Rh to 4 Rh; C to 2 Rh", "acac*": "C to 1 Rh (×2); O to 1 Rh (×2); C to 2 Rh"}, "along_the_path": {"before": {"eV_against_the_top_on_the_structures_mesh": -0.16, "parting_Rh1–O7_Å": 2.59, "bonded": "Rh to 4 Rh; C to 1 Rh (×3); O to 1 Rh; O to 2 Rh; C to 2 Rh"}, "top": {"eV_against_the_top_on_the_structures_mesh": 0.0, "parting_Rh1–O7_Å": 3.12, "bonded": "Rh to 4 Rh; C to 1 Rh (×3); O to 1 Rh; O to 2 Rh; C to 2 Rh"}, "after": {"eV_against_the_top_on_the_structures_mesh": -0.14, "parting_Rh1–O7_Å": 3.6, "bonded": "Rh to 4 Rh; C to 1 Rh (×3); O to 1 Rh; O to 2 Rh; C to 2 Rh"}}, "at_the_top": {"bonds_to_the_slab_Å": {"Rh1–Rh(s)": [2.53, 2.53, 2.7, 2.71], "C6–Rh(s)": [2.13], "O7–Rh(s)": [2.17], "C8–Rh(s)": [2.24], "C10–Rh(s)": [2.25], "O15–Rh(s)": [2.08, 2.21], "C16–Rh(s)": [2.08, 2.1]}, "own_bonds_Å": {"C2–C6": 1.51, "C6–O7": 1.33, "C6–C8": 1.49, "C8–C10": 1.46, "C10–C11": 1.51, "C10–O15": 1.34, "Rh1–C16": 2.0, "C16–O17": 1.21}, "bader_charge_e": -0.95, "bader_charges_e": {"Rh1": 0.15, "C2": 0.02, "C6": 0.58, "O7": -1.0, "C8": -0.12, "C10": 0.55, "C11": 0.03, "O15": -0.98, "C16": 0.68, "O17": -1.08}, "work_function_eV": {"clean": 5.37, "with_it": 4.87}, "d_band_centre_of_the_bonded_atoms_when_clean_eV": -1.69, "largest_move_of_a_slab_atom_Å": 0.27, "wavenumbers_cm-1": "61i 74 89 110 115 140 153 159 174 175 187 197 230 232 247 289 339 348 351 421 435 442 496 555 617 770 832 876 944 976 982 991 1101 1160 1224 1256 1338 1347 1348 1405 1412 1413 1417 1639 2914 2920 2981 3001 3004 3011 3039", "structure_Å": "Rh1 0.00 0.00 1.78; C2 2.01 -3.34 2.99; H3 1.65 -3.41 4.03; H4 2.20 -2.28 2.75; H5 2.95 -3.91 2.90; C6 0.94 -3.89 2.07; O7 -0.12 -3.11 1.90; C8 0.84 -5.37 1.96; H9 1.61 -5.88 2.54; C10 -0.48 -6.00 2.05; C11 -0.68 -7.11 3.05; H12 -1.63 -7.62 2.88; H13 -0.69 -6.67 4.07; H14 0.14 -7.84 3.00; O15 -1.58 -5.33 1.69; C16 0.01 2.00 1.65; O17 0.01 2.75 2.59; Rh(s) -1.41 -1.09 -0.02; Rh(s) -1.36 1.62 0.11; Rh(s) 1.42 -1.09 -0.01; Rh(s) 1.37 1.64 0.11; Rh(s) 1.43 -3.78 0.00; Rh(s) -1.40 -3.68 0.23; Rh(s) 1.34 -6.47 0.08; Rh(s) -1.36 -6.60 0.06"}}, "notes": ["Whatever has over nine atoms other than H is in a wider cell than the rest. Each energy is taken against its own cell's clean slab."], "run_times": ["a search for a fragment's poses with the learned potential PET-MAD (142 atoms): 1,943 s on 16 vCPUs (Intel Xeon).", "a search for a step's saddles with the learned potential PET-MAD (142 atoms): 5,856 s on 16 vCPUs (AMD EPYC).", "rev-vdW-DF2 search for a saddle and its ends in our DFT code, with the learned potential PET-MAD choosing the steps, 3 runs (142 atoms): 1,047 to 3,578 s each on 16 vCPUs (AMD EPYC, Intel Xeon).", "rev-vdW-DF2 relaxation of a slab in our DFT code (125 atoms): 209 s on 16 vCPUs (Intel Xeon).", "a run of our DFT code that needed more memory, 2 runs (125 to 142 atoms): 383 to 912 s each on 16 vCPUs (Intel Xeon).", "rev-vdW-DF2 single point on a slab in our DFT code, with a search for lower electronic states, 2 runs (125 to 142 atoms): 383 to 1,073 s each on 32 vCPUs (AMD EPYC, Intel Xeon).", "r²SCAN+rVV10 single point on a slab in our DFT code, with a search for lower electronic states, 2 runs (125 to 142 atoms): 401 to 561 s each on 16 vCPUs (AMD EPYC, Intel Xeon).", "optB88-vdW single point on a slab in our DFT code, with a search for lower electronic states, 2 runs (125 to 142 atoms): 151 to 172 s each on 16 vCPUs (AMD EPYC).", "RPBE single point on a slab in our DFT code, with a search for lower electronic states, 2 runs (125 to 142 atoms): 194 to 285 s each on 16 vCPUs (Intel Xeon).", "rev-vdW-DF2 single point on a slab in our DFT code, with a search for lower electronic states (125 atoms): 210 s on 16 vCPUs (Intel Xeon).", "searches for saddles and their ends with a learned potential, and not DFT (142 atoms): 15 s on one shared H100.", "rev-vdW-DF2 force constants of an adsorbate by finite differences in our DFT code, 3 runs (142 atoms): 1,571 to 3,993 s each on 16 vCPUs (AMD EPYC, Intel Xeon)."]}